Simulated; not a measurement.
{"formula": "K2MoOS3", "space_group": "Pnma", "property": "electric field gradients and quadrupole couplings", "method": {"name": "r²SCAN+rVV10", "program": "dft", "known_error": "In our tests on 74 crystals, 83 quadrupole couplings of various elements lay typically 10% from the measured ones, and within 25% four times in five, though small ones can be far off."}, "notes": ["The gradients are for atoms at rest. Vzz is the tensor's principal value of largest size. A coupling is the size of eQVzz/h, for the isotope's tabulated quadrupole moment Q (Stone, IAEA, INDC(NDS)-0833, 2021). A site's number counts its element's sites in the structure's order.", "The remaining notes are on the crystal's structure and ground state.", "The gap in r²SCAN+rVV10 is typically 20 to 30% too narrow, by our tests."], "structure": {"cell": {"a": 9.014, "b": 6.993, "c": 11.16}, "sites": [["K", "4c", 0.049, 0.25, 0.1912], ["K", "4c", 0.3431, 0.25, 0.8729], ["Mo", "4c", 0.2611, 0.25, 0.5443], ["O", "4c", 0.2454, 0.25, 0.3893], ["S", "4c", 0.4958, 0.25, 0.5986], ["S", "8d", 0.1523, 0.5028, 0.6217]], "relaxed_in": "r²SCAN+rVV10", "starting_structure": "a calculated one from the Open Quantum Materials Database"}, "values": {"sites": {"K1": {"Vzz_1e21_V_per_m2": 1.59, "asymmetry": 0.69, "Vzz_axis": "along b", "isotope": "39K", "quadrupole_coupling_size_MHz": 2.32, "highest_NQR_line_MHz": 1.25}, "K2": {"Vzz_1e21_V_per_m2": 1.22, "asymmetry": 0.39, "Vzz_axis": "along b", "isotope": "39K", "quadrupole_coupling_size_MHz": 1.77, "highest_NQR_line_MHz": 0.909}, "Mo": {"Vzz_1e21_V_per_m2": -2.73, "asymmetry": 0.59, "isotope": "95Mo", "quadrupole_coupling_size_MHz": 1.45, "highest_NQR_line_MHz": 0.411}, "O": {"Vzz_1e21_V_per_m2": -0.085, "asymmetry": 0.12, "isotope": "17O", "quadrupole_coupling_size_MHz": 0.053, "highest_NQR_line_MHz": 0.016}, "S1": {"Vzz_1e21_V_per_m2": -2.87, "asymmetry": 0.49, "isotope": "33S", "quadrupole_coupling_size_MHz": 4.82, "highest_NQR_line_MHz": 2.5}, "S2": {"Vzz_1e21_V_per_m2": -3.1, "asymmetry": 0.42, "isotope": "33S", "quadrupole_coupling_size_MHz": 5.19, "highest_NQR_line_MHz": 2.67}}}, "ground_state": {"method": "r²SCAN+rVV10", "program": "dft", "energy_above_hull_meV_per_atom": 11, "magnetic_order": "none"}, "run_times": {"this_property": ["r²SCAN+rVV10 single point with electric field gradients (28 atoms, 60 k-points): 12 s on 16 vCPUs (AMD EPYC)."]}}